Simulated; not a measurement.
{"formula": "K10O3Br4", "space_group": "I4/mmm", "property": "relaxed structure and formation energy", "method": {"name": "r²SCAN+rVV10", "program": "dft"}, "notes": ["A learned potential took the relaxation's first steps, and DFT finished it. No distortion of lower symmetry was looked for, except any that an order of spins or orbitals brings, so the crystal may be unstable against one.", "The hull is built from a list of measured and predicted phases of these elements, in the same method. Most of those were relaxed by a learned potential and then loosely by DFT, which in a few left the potential's cell as it was.", "A label such as K1 counts that element's sites, in the structure's order.", "The formation energy is relative to bcc K, O₂ molecules and solid Br₂.", "Our list of phases has no other structure of this formula, so none was compared.", "The gap in r²SCAN+rVV10 is typically 20 to 30% too narrow, by our tests."], "values": {"formation_energy_eV_per_atom": -1.578, "energy_above_hull_meV_per_atom": 1, "cohesive_energy_eV_per_atom": 2.97, "band_gap_eV": 1.31, "gap_is_direct": true, "least_direct_gap_eV": 1.31, "density_g_per_cm3": 2.6, "volume_Å3_per_atom": 28.55, "magnetic_order": "none", "dimensions_of_bonding": 3, "is_polar": false, "nearest_neighbours_Å": {"K–O": 2.51, "K–Br": 3.3}, "neighbours": {"K1": "2 O at 2.57 Å (180° apart) and 4 Br at 3.61 Å [KO₂Br₄ octahedron]", "K2 and K4": "2 O at 2.57 to 2.60 Å (177 to 180° apart), 8 K at 3.61 to 3.64 Å and 4 Br at 3.46 to 3.63 Å [KO₂Br₄ octahedron, angles 87 to 96°]", "K3": "1 O at 2.51 Å, 5 Br (1 at 3.30 and 4 at 3.64 Å) and 4 K at 3.64 Å [KOBr₅ octahedron, uneven bonds, angles 86 to 94°]", "O1 and O2": "6 K at 2.51 to 2.60 Å", "Br1": "9 K (1 at 3.30, 4 at 3.46 and 4 at 3.64 Å)", "Br2": "12 K (4 at 3.61 and 8 at 3.63 Å)"}, "lowest_mixture_of_other_formulas": [{"formula": "K6OBr4", "space_group": "R-3c", "share_of_atoms": 0.647, "formation_energy_eV_per_atom": -1.779, "structure_is_by_analogy": true}, {"formula": "K2O", "space_group": "Fm-3m", "share_of_atoms": 0.353, "formation_energy_eV_per_atom": -1.214, "structure_is_from": "the Materials Project"}], "energy_above_that_mixture_meV_per_atom": 1}, "structure": {"cell": {"a": 5.132, "c": 36.849}, "sites": [["K", "4c", 0, 0.5, 0], ["K", "4e", 0, 0, 0.07], ["K", "4e", 0, 0, 0.2087], ["K", "8g", 0, 0.5, 0.1387], ["O", "2a", 0, 0, 0], ["O", "4e", 0, 0, 0.1405], ["Br", "4e", 0, 0, 0.2982], ["Br", "4e", 0, 0, 0.4311]], "relaxed_in": "r²SCAN+rVV10", "before_relaxation": {"source": "a calculated one from the Alexandria database", "space_group": "I4/mmm", "cell": {"a": 5.257, "c": 37.848}, "sites": [["K", "4c", 0, 0.5, 0], ["K", "4e", 0, 0, 0.0699], ["K", "4e", 0, 0, 0.2082], ["K", "8g", 0, 0.5, 0.1393], ["O", "2a", 0, 0, 0], ["O", "4e", 0, 0, 0.1405], ["Br", "4e", 0, 0, 0.2973], ["Br", "4e", 0, 0, 0.4309]]}}, "notes_on_the_results": {"notes": ["The relaxed crystal is itself among the listed phases, one from Alexandria.", "No moments survive from a start with parallel spins.", "The band gap is direct, at Γ."], "on_the_method": {"known_error": "On compounds with a large volume per atom in our tests, it missed measured formation enthalpies by 0.06 eV per atom and volumes by 1.7% on average. Its competing phases and elements may have used any of our builds. Put on one zero, their energies agreed within 0.13 meV per atom in nine of ten, but about one magnetic run in fifty ended in another state."}}, "run_times": {"relaxation_and_ground_state": ["The learned potential PET-MAD, first guess at the structure, which DFT may not use (17 atoms): 12 s on 4 vCPUs (AMD EPYC).", "r²SCAN+rVV10 single point, 2 runs (17 atoms): 15 s (25 k-points, spin-polarised) and 25 s (81 k-points) on 4 vCPUs (Intel Xeon).", "r²SCAN+rVV10 relaxation (17 atoms, 25 k-points, 5 steps): 10 s on 16 vCPUs (Intel Xeon).", "r²SCAN+rVV10 single point with band energies (17 atoms, 25 k-points, bands at 29 k-points): 15 s on 16 vCPUs (Intel Xeon).", "r²SCAN+rVV10 single point with band energies, 3 runs (17 atoms, 25 k-points): from 14 s (bands at 4 k-points) to 18 s (bands at 6 k-points) on 4 vCPUs (Intel Xeon), summing to 47 s.", "Together these used 13 vCPU-minutes."]}}